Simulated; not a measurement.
{"formula": "Mn5Co6Ru", "space_group": "Cmmm", "property": "orbital make-up of the electronic states", "method": {"name": "r²SCAN, with Löwdin's projections of the states", "program": "our DFT code", "known_error": "In our tests on 61 crystals, our DFT code and VASP agreed within 0.05 eV on a centre and 1 point on a share nine times in ten, but another choice of orbitals often changes a share by 10 to 60% of itself, and typically moves a centre by 0.1 eV, or by 0.3 for an early metal's d and 0.7 for a metal's p."}, "notes": ["Our DFT code projects the states on free atoms' orbitals, made orthogonal by Löwdin's method, and our own script averages over energy, so counts and shares are approximate.", "A shell's centre is the mean energy of the middle 80% of its filled states, over all its element's atoms, and its marks are the means around their 10% and 90% points. Its count includes its share of the bonds, so a formally empty shell has one too.", "Energies are from the Fermi level, and states are counted down to −12 eV. A shell may have gaps between its marks, so its centre is a mean and needn't be a level. Weight in a distant band can pull a mark far out, and the centre too.", "Densities of states are of both spins, and are converged to about 5%, except beside narrow peaks and in dips. Those at the Fermi level are averaged over about 0.1 eV, so beside a steep edge they take in its tail.", "The rest of the states lies in shells that aren't named, such as most elements' outer s, or in no orbital, as between the atoms. Most metals' empty p shells aren't projected on, so their neighbours' counts and shares take in part of that weight.", "The remaining notes are on the crystal's structure and ground state.", "r²SCAN puts the magnetic metals Cr, Fe and Co too low in energy beside many of their compounds, so one that has been made can seem unstable, most of all where that element is among its competing phases.", "r²SCAN can give a metal moments that are too large, or that the real one lacks, and can choose the wrong order.", "r²SCAN's large moments on Mn made several metals' volumes over 5% too large in our tests."], "caution": "The crystal's structure or ground state is in some doubt; see the notes after the results.", "structure": {"cell": {"a": 4.07, "b": 12.197, "c": 5.745}, "sites": [["Mn", "2a", 0, 0, 0], ["Mn", "4i", 0, 0.3322, 0], ["Mn", "4j", 0, 0.3308, 0.5], ["Co", "4l", 0, 0.5, 0.2524], ["Co", "8n", 0, 0.1653, 0.2512], ["Ru", "2d", 0, 0, 0.5]], "relaxed_in": "r²SCAN", "starting_structure": "a calculated one from the Alexandria database"}, "values": {"filled_shells": {"Mn 3d": {"electrons_per_atom": 5.7, "centre_eV": -2.05, "lower_mark_eV": -4.1, "upper_mark_eV": -0.6}, "Co 3d": {"electrons_per_atom": 7.8, "centre_eV": -1.95, "lower_mark_eV": -4.0, "upper_mark_eV": -0.6}, "Ru 4d": {"electrons_per_atom": 7.4, "centre_eV": -3.16, "lower_mark_eV": -5.0, "upper_mark_eV": -0.8}}, "states_at_the_fermi_level_per_eV_per_atom": 0.69, "mean_states_per_eV_per_atom_in_ranges_from_the_fermi_level": {"−1.5 to 0 eV": 1.95, "−0.3 to 0 eV": 0.85, "0 to 0.3 eV": 0.54, "0 to 1.5 eV": 0.44}, "shares_at_the_fermi_level_percent": {"Co 3d": 41, "Mn 3d": 37, "Ru 4d": 10, "the rest": 12}, "states_at_the_fermi_level_per_eV_per_atom_of_its_element": {"Mn 3d": 0.61, "Co 3d": 0.57, "Ru 4d": 0.83}}, "ground_state": {"method": "r²SCAN", "program": "our DFT code", "energy_above_hull_meV_per_atom": 54, "magnetic_order": "ferromagnetic"}, "notes_on_the_results": {"notes": ["Within 1.5 eV of the Fermi level the density of states, per eV and atom and averaged over about 0.1 eV, is highest (2.85) at −0.90 eV. It stays above half of that from −1.83 to −0.43 eV, which reaches beyond those 1.5 eV. Within 1.5 eV of the Fermi level it is lowest (0.19) at +0.60 eV.", "The remaining notes are on the crystal's structure and ground state.", "The crystal's relaxation moved far from the starting structure.", "The crystal's relaxation began in space group P2/m with 12 atoms in the primitive cell, and ended within 0.03 Å of the higher symmetry of space group Cmmm.", "The ground state leaves out spin–orbit coupling, which is strong on Ru, and can change or remove the moments, and with them the order and any gap."]}, "run_times": {"this_property": ["Our DFT code, r²SCAN single point with density of states (12 atoms, 486 k-points, 3,468-point k-mesh for the density of states, spin-polarised): 2.4 min on 16 vCPUs (Intel Xeon)."]}}